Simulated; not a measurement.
{"material": "amorphous Hf₀.₈Al₀.₂O₁.₃₈N₀.₃₅ on monolayer WSe₂", "family": "amorphous insulators on monolayer channels", "design": {"channel": "WSe2", "host": "Hf", "guest": "Al", "share": 0.2, "nitrogen": 0.2}, "what": "one periodic stack of amorphous Hf₀.₈Al₀.₂O₁.₃₈N₀.₃₅ and monolayer WSe₂, with two interfaces", "formula": "Al9Hf37W12H8N17O66Se24", "method": "A stack is periodic, with one perfect trigonal prismatic sheet of 12 formula units between the two faces of a film of the insulator. The film was melted and quenched alone by the learned potential PET-MAD, with every mass set to 25 u, and four hydrogens on each face, which extra anions balance (two H₂O in an oxide). Restraints kept it within 21 Å, the anions apart, and each hydrogen on an anion near its face. That potential, with D3's dispersion, laid the sheet on the film and set the stack's height. Then r²SCAN+rVV10 relaxed its atoms for up to about eight steps at Γ, and r²SCAN at one other k-point lined up the sheet and the film's middle by the potentials at their atoms. The insulator's edges are medians over 6 cells of the glass alone, which PET-MAD quenched and r²SCAN relaxed. They are from PBE0 with 1/ε∞ of exact exchange, in one snapshot of PET-MAD's zero-point and 300 K vibrations. The sheet is cut from the 2H crystal, as r²SCAN+rVV10 relaxes that. Its edges are the free sheet's in HSE06, each moved as spin–orbit coupling moves r²SCAN's. The code is our DFT code, but for the crystal, the spin–orbit shifts and the glass's ε∞, which are VASP's.", "check_against_measurements": {"summary": "This method failed its check, against 20 barriers for holes by photoemission on MoS₂ and WS₂ of one or more layers. A change of insulator was 1.31 eV off (root mean square), where 0.5 was allowed and predicting no change gives 1.28. The values were 1.0 eV off, and the worst, one each of TiO₂ and ZnO, 2.5 eV. Three changes of channel on silica were 0.95 eV off, against 0.57. Six conduction edges by internal photoemission were from 0.4 eV too low to 1.4 eV too high. These figures are from before hydrogen was tethered to the anions in the melt. The channel's gap, which the barrier for electrons subtracts, is unchecked, as are the density, the permittivity and the bonds.", "properties": {}}, "caveats": ["The barriers rest on the dipoles of the film's faces, which the potential and the assumed amount of hydrogen set, and the standard errors leave that out. The potential feels no long-range field, and nothing keeps a film unpolarised. So a stack's barriers are for the film's middle, between faces whose own can differ by 2 eV. An insulator that is grown on a sheet may meet it quite differently, and its screening of the sheet's gap isn't included.", "A stack has a gap if r²SCAN gives it over 0.3 eV at its one k-point. The others are averaged in, and the mean is unsound if they are the majority.", "By our own rule, a cell is partly crystallised if its cations' strongest Bragg peak is over half a perfect crystal's. Glassy ones have 0.15 to 0.4 of it, and some lie between.", "The hybrid's gaps of these glasses can miss those of real films by about 2 eV either way. Silica's is 9.9 eV against a measured 8.9 (Afanas'ev and Stesmans, 2000).", "The quick quench leaves defects in some films, such as molecules of water, or silicon with under four anions."], "this_stack": {"electron_barrier_ev": 1.342, "hole_barrier_ev": 1.768, "r2scan_gap_at_one_k_point_ev": 2.271}, "mean_of_all_stacks": {"electron_barrier_ev": 1.366, "hole_barrier_ev": 1.744, "percent_with_a_gap": 100.0}, "partly_crystallised": false, "strongest_bragg_peak_of_the_cations": 0.219, "closest_pair_across_without_hydrogen": {"atoms": "Se–O", "angstrom": 3.01}, "hydrogens_on_no_anion": 0, "oxygens_with_two_or_more_hydrogens": 0, "quench_ps": 13.8, "structure_from_learned_potential": {"lattice_angstrom": [[11.424, 0.0, 0.0], [-5.712, 9.894, 0.0], [0.0, 0.0, 24.794]], "sites_fractional": [["W", 0.1907, 0.712, 0.0713], ["Se", 0.8577, 0.3785, 0.0031], ["Se", 0.8562, 0.3767, 0.1376], ["W", 0.3577, 0.0444, 0.0701], ["Se", 0.0251, 0.7136, 0.0054], ["Se", 0.0238, 0.7112, 0.1386], ["W", 0.1907, 0.2108, 0.0702], ["Se", 0.8592, 0.8775, 0.0024], ["Se", 0.8571, 0.8787, 0.1375], ["W", 0.3576, 0.5429, 0.0706], ["Se", 0.0251, 0.2115, 0.0026], ["Se", 0.024, 0.2098, 0.1374], ["W", 0.5242, 0.8784, 0.0693], ["Se", 0.1882, 0.543, 0.0052], ["Se", 0.1907, 0.543, 0.1374], ["W", 0.5236, 0.3768, 0.0697], ["Se", 0.1906, 0.0439, 0.0032], ["Se", 0.1923, 0.0457, 0.1378], ["W", 0.6933, 0.7117, 0.0698], ["Se", 0.3571, 0.3774, 0.0028], ["Se", 0.3576, 0.3771, 0.1374], ["W", 0.8593, 0.0446, 0.0693], ["Se", 0.5244, 0.7101, 0.0033], ["Se", 0.5267, 0.7124, 0.136], ["W", 0.6905, 0.2121, 0.0694], ["Se", 0.3562, 0.8768, 0.0029], ["Se", 0.3586, 0.8783, 0.1372], ["W", 0.8577, 0.5446, 0.0708], ["Se", 0.5234, 0.2103, 0.0024], ["Se", 0.5242, 0.2111, 0.1369], ["W", 0.0246, 0.8792, 0.0713], ["Se", 0.6921, 0.5444, 0.0033], ["Se", 0.6897, 0.5435, 0.137], ["W", 0.022, 0.3752, 0.0708], ["Se", 0.6912, 0.0446, 0.0023], ["Se", 0.6926, 0.0463, 0.135], ["O", 0.4425, 0.6529, 0.7282], ["Hf", 0.1446, 0.1647, 0.3366], ["O", 0.1692, 0.2348, 0.4135], ["O", 0.9446, 0.3411, 0.6074], ["Hf", 0.8964, 0.0661, 0.7872], ["O", 0.1338, 0.9265, 0.5655], ["Hf", 0.8123, 0.9435, 0.6635], ["Hf", 0.3937, 0.5991, 0.8077], ["O", 0.9026, 0.0944, 0.6047], ["O", 0.192, 0.375, 0.7147], ["Hf", 0.36, 0.055, 0.4001], ["Hf", 0.9778, 0.1252, 0.4517], ["Hf", 0.7281, 0.7799, 0.3811], ["Hf", 0.57, 0.6164, 0.5037], ["O", 0.812, 0.0239, 0.5022], ["O", 0.5123, 0.0008, 0.4003], ["O", 0.1797, 0.0138, 0.36], ["Hf", 0.9792, 0.5291, 0.6454], ["Hf", 0.1873, 0.7826, 0.7344], ["O", 0.2928, 0.5049, 0.3472], ["Hf", 0.8197, 0.5648, 0.4263], ["Hf", 0.5836, 0.8773, 0.7488], ["O", 0.9733, 0.2844, 0.4907], ["O", 0.4679, 0.4224, 0.5244], ["O", 0.7654, 0.4264, 0.6386], ["Al", 0.8499, 0.3093, 0.4424], ["O", 0.2128, 0.5888, 0.7836], ["O", 0.947, 0.4903, 0.4537], ["O", 0.9158, 0.9615, 0.3933], ["O", 0.5455, 0.8985, 0.242], ["O", 0.9807, 0.1458, 0.3053], ["O", 0.9802, 0.6158, 0.8975], ["Hf", 0.0285, 0.8667, 0.4114], ["Al", 0.199, 0.0503, 0.5159], ["Hf", 0.5303, 0.9688, 0.3171], ["O", 0.4487, 0.7109, 0.6], ["O", 0.6041, 0.4437, 0.308], ["Hf", 0.8304, 0.5185, 0.8473], ["O", 0.8313, 0.6706, 0.8094], ["N", 0.8934, 0.3174, 0.7082], ["N", 0.7207, 0.0649, 0.7779], ["Hf", 0.583, 0.3816, 0.681], ["O", 0.0551, 0.9956, 0.4748], ["O", 0.1381, 0.5797, 0.2719], ["O", 0.2238, 0.6361, 0.425], ["Al", 0.7596, 0.2711, 0.6509], ["O", 0.4104, 0.9544, 0.5929], ["Hf", 0.6579, 0.0054, 0.4504], ["O", 0.461, 0.2231, 0.597], ["O", 0.7418, 0.7007, 0.2546], ["O", 0.7389, 0.3573, 0.4003], ["O", 0.1996, 0.1342, 0.755], ["N", 0.4443, 0.2705, 0.3895], ["O", 0.203, 0.8623, 0.4303], ["N", 0.3106, 0.6287, 0.8861], ["O", 0.1849, 0.1754, 0.6383], ["Al", 0.2852, 0.3063, 0.7508], ["Hf", 0.5935, 0.74, 0.2674], ["Al", 0.4226, 0.7824, 0.5416], ["Hf", 0.1169, 0.6763, 0.474], ["O", 0.4531, 0.0929, 0.3201], ["Hf", 0.4731, 0.0106, 0.6712], ["O", 0.7063, 0.2009, 0.4919], ["N", 0.9071, 0.8342, 0.6468], ["N", 0.1974, 0.6527, 0.6597], ["O", 0.4581, 0.3349, 0.7495], ["N", 0.6067, 0.2019, 0.6983], ["O", 0.4109, 0.604, 0.2478], ["Al", 0.8273, 0.1069, 0.3338], ["O", 0.3992, 0.7659, 0.3312], ["Hf", 0.3941, 0.6527, 0.4047], ["Hf", 0.7225, 0.7648, 0.8234], ["Hf", 0.5127, 0.1181, 0.5425], ["N", 0.0002, 0.6594, 0.587], ["N", 0.3707, 0.1142, 0.4843], ["N", 0.9536, 0.7209, 0.4739], ["Hf", 0.3555, 0.3017, 0.4581], ["Al", 0.7284, 0.2167, 0.7524], ["Hf", 0.436, 0.4356, 0.3436], ["O", 0.5526, 0.5759, 0.8407], ["N", 0.5665, 0.6482, 0.3402], ["O", 0.2263, 0.4113, 0.6097], ["N", 0.9664, 0.0857, 0.706], ["O", 0.3764, 0.2156, 0.8721], ["Hf", 0.497, 0.3775, 0.8314], ["Al", 0.2933, 0.6051, 0.2929], ["O", 0.2958, 0.2947, 0.2961], ["O", 0.0527, 0.8596, 0.7467], ["Hf", 0.6254, 0.289, 0.3349], ["O", 0.9749, 0.4839, 0.8154], ["O", 0.7026, 0.5401, 0.72], ["O", 0.5517, 0.7904, 0.8231], ["O", 0.1974, 0.8022, 0.8157], ["N", 0.8346, 0.1542, 0.4056], ["O", 0.4115, 0.8867, 0.7361], ["O", 0.4301, 0.6703, 0.4939], ["Al", 0.77, 0.5966, 0.2982], ["O", 0.4169, 0.4876, 0.4273], ["O", 0.527, 0.9471, 0.5127], ["O", 0.7042, 0.3101, 0.8059], ["O", 0.6098, 0.8152, 0.4308], ["O", 0.4633, 0.4477, 0.6479], ["N", 0.2528, 0.9364, 0.6753], ["Hf", 0.3416, 0.3158, 0.5924], ["Hf", 0.0496, 0.3998, 0.7635], ["N", 0.7137, 0.167, 0.3036], ["O", 0.6531, 0.4269, 0.881], ["Hf", 0.9256, 0.776, 0.5638], ["O", 0.729, 0.7123, 0.5492], ["Hf", 0.3378, 0.5849, 0.6557], ["Hf", 0.8416, 0.1858, 0.5508], ["O", 0.9844, 0.6282, 0.7135], ["O", 0.679, 0.618, 0.4407], ["Hf", 0.1216, 0.0155, 0.6939], ["O", 0.2211, 0.2151, 0.5245], ["O", 0.821, 0.472, 0.2891], ["N", 0.7533, 0.8321, 0.7442], ["O", 0.2509, 0.7421, 0.5352], ["O", 0.6241, 0.946, 0.6699], ["O", 0.017, 0.2546, 0.8108], ["O", 0.6777, 0.16, 0.5955], ["N", 0.8666, 0.696, 0.3625], ["O", 0.8592, 0.9406, 0.8495], ["Hf", 0.8636, 0.7214, 0.7209], ["Hf", 0.1393, 0.6409, 0.8546], ["Hf", 0.2033, 0.8088, 0.6057], ["O", 0.6997, 0.9228, 0.3279], ["Hf", 0.0541, 0.2537, 0.6508], ["O", 0.3196, 0.3979, 0.8117], ["H", 0.9139, 0.4913, 0.2891], ["H", 0.5886, 0.9564, 0.2109], ["H", 0.7393, 0.1932, 0.264], ["H", 0.1238, 0.5717, 0.2335], ["H", 0.2868, 0.1501, 0.8605], ["H", 0.2867, 0.5494, 0.9115], ["H", 0.3847, 0.7114, 0.9054], ["H", 0.6679, 0.2523, 0.8372]]}, "structure_after_r2scan": {"lattice_angstrom": [[11.424, 0.0, 0.0], [-5.712, 9.894, 0.0], [0.0, 0.0, 24.794]], "sites_fractional": [["W", 0.2301, 0.7492, 0.0731], ["Se", 0.8969, 0.4138, 0.0049], ["Se", 0.8961, 0.4145, 0.1402], ["W", 0.3976, 0.0818, 0.0719], ["Se", 0.0651, 0.7502, 0.0057], ["Se", 0.0629, 0.7477, 0.1405], ["W", 0.2314, 0.2489, 0.0723], ["Se", 0.8992, 0.9153, 0.0044], ["Se", 0.8969, 0.9142, 0.1401], ["W", 0.3979, 0.5797, 0.0727], ["Se", 0.0641, 0.2481, 0.0049], ["Se", 0.0644, 0.2469, 0.1403], ["W", 0.5633, 0.9141, 0.0722], ["Se", 0.228, 0.5802, 0.0076], ["Se", 0.2306, 0.5806, 0.1396], ["W", 0.5637, 0.4142, 0.0713], ["Se", 0.2303, 0.0814, 0.005], ["Se", 0.2318, 0.0826, 0.1398], ["W", 0.733, 0.7482, 0.0716], ["Se", 0.397, 0.4146, 0.0041], ["Se", 0.3985, 0.4143, 0.1399], ["W", 0.8986, 0.0808, 0.0722], ["Se", 0.564, 0.7473, 0.0049], ["Se", 0.5666, 0.747, 0.1385], ["W", 0.7299, 0.2487, 0.0721], ["Se", 0.3966, 0.9139, 0.0048], ["Se", 0.3967, 0.9158, 0.1395], ["W", 0.8981, 0.5812, 0.072], ["Se", 0.5637, 0.2475, 0.004], ["Se", 0.5634, 0.2487, 0.1396], ["W", 0.0641, 0.9154, 0.073], ["Se", 0.7322, 0.5815, 0.0041], ["Se", 0.7306, 0.58, 0.1388], ["W", 0.0615, 0.4121, 0.0732], ["Se", 0.7307, 0.0812, 0.0051], ["Se", 0.7319, 0.0824, 0.1387], ["O", 0.4291, 0.6413, 0.7265], ["Hf", 0.1331, 0.154, 0.3357], ["O", 0.159, 0.2276, 0.4119], ["O", 0.9321, 0.3287, 0.6073], ["Hf", 0.8823, 0.0537, 0.7868], ["O", 0.121, 0.9153, 0.5651], ["Hf", 0.798, 0.9305, 0.6632], ["Hf", 0.3826, 0.5816, 0.8054], ["O", 0.8892, 0.0809, 0.6041], ["O", 0.1787, 0.3616, 0.7145], ["Hf", 0.3506, 0.0454, 0.3994], ["Hf", 0.9701, 0.1186, 0.452], ["Hf", 0.7199, 0.7721, 0.3816], ["Hf", 0.5579, 0.6078, 0.5037], ["O", 0.8025, 0.014, 0.5015], ["O", 0.5043, 0.9925, 0.3992], ["O", 0.1709, 0.0051, 0.3593], ["Hf", 0.967, 0.5155, 0.6455], ["Hf", 0.1753, 0.7697, 0.7338], ["O", 0.2841, 0.4985, 0.3458], ["Hf", 0.8092, 0.5563, 0.4271], ["Hf", 0.5688, 0.8677, 0.7496], ["O", 0.9638, 0.2753, 0.4915], ["O", 0.4557, 0.4133, 0.5239], ["O", 0.7527, 0.4138, 0.6368], ["Al", 0.8405, 0.3015, 0.4425], ["O", 0.1989, 0.5731, 0.783], ["O", 0.9397, 0.4819, 0.4531], ["O", 0.9076, 0.9546, 0.3925], ["O", 0.549, 0.8996, 0.2408], ["O", 0.9706, 0.1377, 0.3045], ["O", 0.9751, 0.6109, 0.8984], ["Hf", 0.02, 0.8591, 0.4108], ["Al", 0.1874, 0.0399, 0.5155], ["Hf", 0.5222, 0.9647, 0.3158], ["O", 0.4366, 0.7008, 0.5987], ["O", 0.5961, 0.4393, 0.3092], ["Hf", 0.8231, 0.5135, 0.8491], ["O", 0.8207, 0.6604, 0.8082], ["N", 0.8796, 0.3065, 0.708], ["N", 0.7075, 0.0557, 0.7783], ["Hf", 0.5694, 0.3704, 0.6775], ["O", 0.0456, 0.9867, 0.4737], ["O", 0.1293, 0.5739, 0.2719], ["O", 0.2188, 0.6347, 0.4211], ["Al", 0.7462, 0.2588, 0.6506], ["O", 0.3978, 0.9438, 0.5915], ["Hf", 0.649, 0.9968, 0.4498], ["O", 0.4498, 0.2141, 0.5979], ["O", 0.7342, 0.6989, 0.2578], ["O", 0.7278, 0.3482, 0.4011], ["O", 0.1831, 0.1185, 0.7539], ["N", 0.4367, 0.2636, 0.3901], ["O", 0.1942, 0.8546, 0.4297], ["N", 0.2999, 0.6095, 0.8842], ["O", 0.172, 0.1622, 0.6372], ["Al", 0.2709, 0.2901, 0.7502], ["Hf", 0.5843, 0.7367, 0.2686], ["Al", 0.4112, 0.7739, 0.5404], ["Hf", 0.1102, 0.6679, 0.4716], ["O", 0.444, 0.087, 0.3195], ["Hf", 0.4617, 0.0006, 0.6699], ["O", 0.6958, 0.192, 0.4917], ["N", 0.8972, 0.8246, 0.6478], ["N", 0.1846, 0.6397, 0.659], ["O", 0.4431, 0.3192, 0.7449], ["N", 0.5938, 0.191, 0.6976], ["O", 0.4051, 0.6003, 0.2462], ["Al", 0.8187, 0.1006, 0.334], ["O", 0.3954, 0.7611, 0.3275], ["Hf", 0.389, 0.6466, 0.4034], ["Hf", 0.7101, 0.753, 0.8224], ["Hf", 0.5016, 0.1086, 0.5419], ["N", 0.9867, 0.649, 0.5883], ["N", 0.3594, 0.1049, 0.4837], ["N", 0.9451, 0.7124, 0.4736], ["Hf", 0.3445, 0.2932, 0.4578], ["Al", 0.7138, 0.2072, 0.7523], ["Hf", 0.4254, 0.4277, 0.3435], ["O", 0.5433, 0.5611, 0.8351], ["N", 0.5546, 0.643, 0.3419], ["O", 0.2123, 0.3987, 0.6086], ["N", 0.9523, 0.0744, 0.705], ["O", 0.3765, 0.2024, 0.8674], ["Hf", 0.495, 0.3642, 0.8268], ["Al", 0.2854, 0.5987, 0.2915], ["O", 0.2864, 0.2844, 0.2965], ["O", 0.0418, 0.8462, 0.7459], ["Hf", 0.6161, 0.283, 0.3351], ["O", 0.9601, 0.4674, 0.8177], ["O", 0.6892, 0.5272, 0.7181], ["O", 0.5368, 0.7749, 0.822], ["O", 0.187, 0.7882, 0.8153], ["N", 0.8269, 0.1477, 0.4059], ["O", 0.3986, 0.8771, 0.7353], ["O", 0.4178, 0.6613, 0.4928], ["Al", 0.7623, 0.59, 0.2987], ["O", 0.4062, 0.4791, 0.4267], ["O", 0.5168, 0.9384, 0.5116], ["O", 0.6798, 0.3019, 0.8043], ["O", 0.6023, 0.806, 0.4324], ["O", 0.4506, 0.4416, 0.6454], ["N", 0.2398, 0.9227, 0.6739], ["Hf", 0.3274, 0.305, 0.5915], ["Hf", 0.0349, 0.3863, 0.7637], ["N", 0.7061, 0.1627, 0.304], ["O", 0.6463, 0.4234, 0.8821], ["Hf", 0.9146, 0.7654, 0.5639], ["O", 0.7162, 0.6994, 0.5499], ["Hf", 0.3275, 0.5722, 0.6541], ["Hf", 0.8297, 0.175, 0.5507], ["O", 0.9708, 0.6125, 0.7141], ["O", 0.6696, 0.6105, 0.4415], ["Hf", 0.1066, 0.0003, 0.6924], ["O", 0.2077, 0.2046, 0.5234], ["O", 0.8102, 0.4634, 0.2888], ["N", 0.7414, 0.8237, 0.7441], ["O", 0.239, 0.7306, 0.534], ["O", 0.6108, 0.9348, 0.67], ["O", 0.0055, 0.2414, 0.8102], ["O", 0.6644, 0.1475, 0.5953], ["N", 0.8564, 0.6865, 0.3634], ["O", 0.8432, 0.9291, 0.8492], ["Hf", 0.8523, 0.7074, 0.7208], ["Hf", 0.1295, 0.6276, 0.854], ["Hf", 0.191, 0.7966, 0.6048], ["O", 0.6895, 0.9176, 0.3301], ["Hf", 0.0407, 0.2403, 0.6505], ["O", 0.3115, 0.3813, 0.8109], ["H", 0.9026, 0.4809, 0.2884], ["H", 0.6065, 0.9645, 0.2139], ["H", 0.7402, 0.1981, 0.266], ["H", 0.1155, 0.5811, 0.2341], ["H", 0.2841, 0.1385, 0.8581], ["H", 0.2729, 0.5275, 0.9083], ["H", 0.376, 0.6888, 0.9043], ["H", 0.6527, 0.2466, 0.8367]]}, "definitions": "The barrier for holes is the channel's valence edge less the insulator's, and that for electrons is the insulator's conduction edge less the channel's. By our own rule, the glass's valence edge passes over one filled level for every 20 anions, which in oxides usually puts it 0.2 to 0.7 eV under the highest, and with nitrogen can put it further. Its conduction edge passes over up to as many empty levels that are spread over fewer than ten atoms.", "run_times": ["r²SCAN and HSE06 on the channel in our DFT code, 2 runs (3 to 12 atoms): 24 to 45 s each on 16 vCPUs (AMD EPYC, Intel Xeon).", "melt, quench and vibrations of the glass with PET-MAD, 6 runs (109 atoms): 2,021 to 3,197 s each on 4 vCPUs (AMD EPYC).", "r²SCAN relaxation of the glass in our DFT code, 6 runs (109 atoms): 165 to 440 s each on 16 vCPUs (AMD EPYC).", "levels of the glass in our DFT code, once with HSE06 and twice with dielectric-dependent PBE0, 6 runs (109 atoms): 573 to 859 s each on 16 vCPUs (AMD EPYC, Intel Xeon).", "melt and quench of the film with PET-MAD, 16 runs (137 atoms): 1,731 to 6,063 s each on 4 vCPUs (AMD EPYC).", "relaxation of the sheet on the film with PET-MAD and D3, 16 runs (173 atoms): 442 to 648 s each on 4 vCPUs (AMD EPYC).", "r²SCAN+rVV10 relaxation of the stack in our DFT code, 16 runs (173 atoms): 139 to 261 s each on 16 vCPUs (AMD EPYC, Intel Xeon)."]}